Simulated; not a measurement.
{"formula": "CuAsP", "space_group": "P2_1/c", "property": "infrared spectrum", "method": {"name": "r²SCAN, from the harmonic vibrations at Γ and the Born charges", "program": "dft", "known_error": "In our tests of r²SCAN on 200 measured infrared and Raman lines of 41 crystals, half of the frequencies were within 1.6% and nine in ten within 7%, soft ones worst, but no intensity was compared with a measurement."}, "notes": ["By symmetry, the optical modes are 9Ag + 9Bg, seen in Raman spectra alone; and 8Au + 7Bu, seen in infrared spectra alone.", "Only a few kinds of bond are examined in naming a mode's motion, so it may also stretch others.", "The lines are at their harmonic, transverse frequencies. Stability away from Γ wasn't calculated. Intensities are areas, averaged over directions and for a mole of the formula as it's written. A relative one has the largest as 100, and is null where symmetry forbids the line. Brackets give the direction of the field that is absorbed. Only the main shares of the kinetic energy are given."], "structure": {"cell": {"a": 5.929, "b": 4.973, "c": 7.771, "beta": 111.3}, "sites": [["Cu", "4e", 0.1603, 0.0477, 0.4378], ["As", "4e", 0.2349, 0.7148, 0.7024], ["P", "4e", 0.4106, 0.1173, 0.0777]], "relaxed_in": "r²SCAN", "starting_structure": "a calculated one, made by putting other elements into a structure from the Materials Project or the Crystallography Open Database and relaxing it with the learned potential PET-OMat"}, "values": {"infrared_active_lines": 15, "strongest_line_cm-1": 350, "its_intensity_km_per_mol": 11.4, "total_intensity_km_per_mol": 52.8, "highest_polar_longitudinal_frequency_cm-1": 365, "lines": [{"frequency_cm-1": 89, "symmetry": "Bu (⊥ b)", "relative_intensity": 20, "raman_active": false, "kinetic_energy": "Cu 76%, As 15%"}, {"frequency_cm-1": 90, "symmetry": "Au (∥ b)", "relative_intensity": 0, "raman_active": false, "kinetic_energy": "Cu 82%"}, {"frequency_cm-1": 93, "symmetry": "Bg", "relative_intensity": null, "raman_active": true, "kinetic_energy": "Cu 89%"}, {"frequency_cm-1": 95, "symmetry": "Ag", "relative_intensity": null, "raman_active": true, "kinetic_energy": "Cu 92%"}, {"frequency_cm-1": 109, "symmetry": "Bg", "relative_intensity": null, "raman_active": true, "kinetic_energy": "Cu 56%, As 36%"}, {"frequency_cm-1": 112, "symmetry": "Ag", "relative_intensity": null, "raman_active": true, "kinetic_energy": "Cu 53%, As 45%"}, {"frequency_cm-1": 113, "symmetry": "Au (∥ b)", "relative_intensity": 28, "raman_active": false, "kinetic_energy": "Cu 74%, As 17%"}, {"frequency_cm-1": 123, "symmetry": "Au (∥ b)", "relative_intensity": 9, "raman_active": false, "kinetic_energy": "As 49%, Cu 29%, P 22%"}, {"frequency_cm-1": 127, "symmetry": "Ag", "relative_intensity": null, "raman_active": true, "kinetic_energy": "As 74%, P 17%"}, {"frequency_cm-1": 142, "symmetry": "Bu (⊥ b)", "relative_intensity": 6, "raman_active": false, "kinetic_energy": "As 45%, Cu 33%, P 22%"}, {"frequency_cm-1": 145, "symmetry": "Bg", "relative_intensity": null, "raman_active": true, "kinetic_energy": "As 59%, Cu 28%"}, {"frequency_cm-1": 147, "symmetry": "Ag", "relative_intensity": null, "raman_active": true, "kinetic_energy": "Cu 58%, As 33%"}, {"frequency_cm-1": 159, "symmetry": "Bu (⊥ b)", "relative_intensity": 22, "raman_active": false, "kinetic_energy": "Cu 71%, As 18%"}, {"frequency_cm-1": 186, "symmetry": "Au (∥ b)", "relative_intensity": 2, "raman_active": false, "kinetic_energy": "As 67%, P 17%, Cu 16%"}, {"frequency_cm-1": 186, "symmetry": "Bg", "relative_intensity": null, "raman_active": true, "kinetic_energy": "Cu 49%, As 44%"}, {"frequency_cm-1": 193, "symmetry": "Bu (⊥ b)", "relative_intensity": 45, "raman_active": false, "kinetic_energy": "As 71%, Cu 24%"}, {"frequency_cm-1": 198, "symmetry": "Au (∥ b)", "relative_intensity": 49, "raman_active": false, "kinetic_energy": "As 57%, Cu 32%"}, {"frequency_cm-1": 200, "symmetry": "Bg", "relative_intensity": null, "raman_active": true, "kinetic_energy": "As 58%, Cu 40%"}, {"frequency_cm-1": 200, "symmetry": "Ag", "relative_intensity": null, "raman_active": true, "kinetic_energy": "As 72%, Cu 27%"}, {"frequency_cm-1": 204, "symmetry": "Bg", "relative_intensity": null, "raman_active": true, "kinetic_energy": "As 65%, Cu 33%"}, {"frequency_cm-1": 219, "symmetry": "Ag", "relative_intensity": null, "raman_active": true, "kinetic_energy": "Cu 55%, As 44%"}, {"frequency_cm-1": 240, "symmetry": "Au (∥ b)", "relative_intensity": 0, "raman_active": false, "kinetic_energy": "P 58%, Cu 23%, As 19%"}, {"frequency_cm-1": 267, "symmetry": "Bu (⊥ b)", "relative_intensity": 23, "raman_active": false, "kinetic_energy": "P 57%, As 28%"}, {"frequency_cm-1": 348, "symmetry": "Au (∥ b)", "relative_intensity": 72, "raman_active": false, "kinetic_energy": "P 74%, As 25%"}, {"frequency_cm-1": 350, "symmetry": "Bu (⊥ b)", "relative_intensity": 100, "raman_active": false, "kinetic_energy": "P 83%"}, {"frequency_cm-1": 350, "symmetry": "Au (∥ b)", "relative_intensity": 67, "raman_active": false, "kinetic_energy": "P 87%", "motion": "stretches Cu–P"}, {"frequency_cm-1": 359, "symmetry": "Bg", "relative_intensity": null, "raman_active": true, "kinetic_energy": "P 84%"}, {"frequency_cm-1": 363, "symmetry": "Ag", "relative_intensity": null, "raman_active": true, "kinetic_energy": "P 87%"}, {"frequency_cm-1": 365, "symmetry": "Bu (⊥ b)", "relative_intensity": 24, "raman_active": false, "kinetic_energy": "P 76%, As 23%"}, {"frequency_cm-1": 366, "symmetry": "Ag", "relative_intensity": null, "raman_active": true, "kinetic_energy": "P 82%, As 17%"}, {"frequency_cm-1": 397, "symmetry": "Bg", "relative_intensity": null, "raman_active": true, "kinetic_energy": "P 85%"}, {"frequency_cm-1": 455, "symmetry": "Ag", "relative_intensity": null, "raman_active": true, "kinetic_energy": "P 99%", "motion": "stretches P–P"}, {"frequency_cm-1": 473, "symmetry": "Bg", "relative_intensity": null, "raman_active": true, "kinetic_energy": "P 99%", "motion": "stretches P–P"}]}, "ground_state": {"method": "r²SCAN", "program": "dft", "energy_above_hull_meV_per_atom": 23, "magnetic_order": "none"}, "notes_on_the_results": {"notes": ["The Born charges, as means over directions and each element's atoms, are 0.26 for Cu, −0.45 for As and 0.20 for P. A line's dipole needn't follow from the mean Born charges, since their principal values run from −0.32 to 0.66 for Cu, from −0.94 to 0.13 for As and from −0.31 to 0.81 for P.", "The remaining notes are on the crystal's structure and ground state.", "At its size, the gap in r²SCAN is typically 20 to 40% too narrow, by our tests, and can be under half the real one."]}, "run_times": {"this_property": ["r²SCAN DFPT Γ-point phonons, permittivity and Born charges with their ground state (12 atoms, 120 k-points, 378-point k-mesh for the density and further k-points of its own for the field's response): 4.7 min on 16 vCPUs (Intel Xeon)."]}}